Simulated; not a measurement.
{"formula": "BiMn7O12", "space_group": "C2/m", "property": "plasma frequency and Fermi velocity", "method": {"name": "r²SCAN+U (U = 1.7 eV on Mn)", "program": "The DFT code and BoltzTraP2 26.3.1", "known_error": "In our tests on 28 metals, its plasma frequencies missed the measured ones by 13% in the median and were mostly too high, most of all in the magnets Fe and FeSn, at 1.7 and 2.6 times the measured."}, "notes": ["BoltzTraP2 interpolated the bands from 744 irreducible k-points. The sums over the Fermi surface are at 300 K, without spin–orbit coupling. The plasma frequency is Drude's, unscreened. All electrons are taken to have one mean free path λ, which isn't calculated. Correlations that make electrons heavier are left out.", "These figures depend on the U, and this method can leave a real Mott insulator metallic.", "These are the figures of the magnetic order that is given, and can change much with that order.", "The remaining notes are on the crystal's structure and ground state.", "r²SCAN+U can choose the wrong magnetic order, or give one to a crystal that really has none."], "caution": "The crystal's structure or ground state is in some doubt; see the notes after the results.", "values": {"plasma_frequency_eV": 2.0, "rms_fermi_velocity_1e5_m_per_s": 3.47, "resistivity_times_mean_free_path_1e-16_ohm_m2": 46.7, "lowest_plasma_frequency_eV": 1.67, "highest_plasma_frequency_eV": 2.17, "resistivity_times_mean_free_path_along_best_axis_1e-16_ohm_m2": 40.3, "resistivity_times_mean_free_path_along_worst_axis_1e-16_ohm_m2": 62.0, "spin_polarisation_of_current_percent": 100}, "structure": {"cell": {"a": 10.543, "b": 7.459, "c": 7.512, "beta": 134.97}, "sites": [["Bi", "2a", 0, 0, 0], ["Mn", "2b", 0, 0.5, 0], ["Mn", "2c", 0, 0, 0.5], ["Mn", "2d", 0, 0.5, 0.5], ["Mn", "4e", 0.25, 0.25, 0], ["Mn", "4f", 0.25, 0.25, 0.5], ["O", "4i", 0.306, 0, 0.135], ["O", "4i", 0.3114, 0, 0.49], ["O", "8j", 0.0035, 0.1755, 0.313], ["O", "8j", 0.1751, 0.3095, 0.1664]], "relaxed_in": "r²SCAN+U (U = 1.7 eV on Mn)", "starting_structure": "a calculated one from the Materials Project"}, "ground_state": {"method": "r²SCAN+U", "program": "dft", "energy_above_hull_meV_per_atom": 34, "magnetic_order": "ferromagnetic", "kind_of_order_is_decided_in_this_method": false}, "notes_on_the_results": {"notes": ["The plasma frequency is 2.17 eV at 9° from the normal to the bc plane, 2.11 along b and 1.67 at 9° from c, with a root mean square of 2.00.", "The resistivity times λ is 40.3 × 10⁻¹⁶ Ω m² at 8° from the normal to the bc plane, 42.8 along b and 62.0 at 8° from c, with a harmonic mean of 46.7.", "The mean plasma frequency is 2.00 eV for the majority spin and 0.00 eV for the minority spin, which add in squares. In these sums the two spins have 0.13 and 0.00 states per eV and atom. With one relaxation time, the current's spin polarisation is 100%, in favour of the majority spin.", "The remaining notes are on the crystal's structure and ground state.", "The crystal comes out as a metal with its U, which suits insulators: a U favours moments, and an order of charges or orbitals that would open a gap can be missed."]}, "run_times": {"this_property": ["r²SCAN+U single point with band energies, 6 runs (20 atoms, 448 k-points, spin-polarised): from 43 s (bands at 100 k-points) to 1.9 min (bands at 282 k-points) on 16 vCPUs (AMD EPYC), summing to 7.5 min.", "BoltzTraP2, band interpolation and Boltzmann transport, 3 runs (20 atoms, 6 bands): from 5 s (100 irreducible k-points) to 6 s (744 irreducible k-points) on 4 vCPUs (Intel Xeon), summing to 16 s.", "Together these used 2.0 vCPU-hours."]}}